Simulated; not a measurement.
{"formula": "NdCo4B4", "space_group": "P4_2/n", "property": "Bader charges", "method": {"name": "r²SCAN, with Bader's analysis of the density", "program": "our DFT code", "known_error": "In our tests on ten compounds of lanthanides with 4f in the core, our DFT code's charge on the lanthanide was 0.03 to 0.08 e higher than VASP's, and no other element's differed by more."}, "notes": ["A Bader charge is not an oxidation state: in a salt it's usually smaller, and in an alloy it also counts how the atoms share the space.", "Our own script averages the atoms' charges, and gives any maximum of the density on a bond between two like atoms of a non-metal or metalloid to those atoms.", "Electrons between the atoms, as in an electride, count as an atom's unless the density has a maximum there.", "The remaining notes are on the crystal's structure and ground state.", "Nd is calculated as trivalent, with its 4f electrons held in the core, so their moment and levels are left out. Its PAW file is pslibrary's, regenerated with an added f projector that was set by agreement with VASP."], "caution": "The crystal's structure or ground state is in some doubt; see the notes after the results.", "values": {"mean_charges_e": {"Nd": 1.65, "Co": -0.01, "B": -0.41}, "mean_basin_volumes_Å3": {"Nd": 16.8, "Co": 10.5, "B": 8.6}}, "structure": {"origin_choice": 2, "cell": {"a": 7.038, "c": 3.764}, "sites": [["Nd", "2a", 0.25, 0.25, 0.25], ["Co", "8g", 0.1085, 0.6355, 0.1451], ["B", "8g", 0.0463, 0.9121, 0.1477]], "relaxed_in": "r²SCAN", "starting_structure": "a measured one from the Crystallography Open Database"}, "ground_state": {"method": "r²SCAN", "program": "our DFT code", "energy_above_hull_meV_per_atom": 0, "magnetic_order_without_4f_moments": "antiferromagnetic", "kind_of_order_is_decided_in_this_method": false}, "notes_on_the_results": {"notes": ["The remaining notes are on the crystal's structure and ground state.", "Learned potentials relaxed some other structures of this formula and put them higher, and DFT didn't calculate them, so one may still be lower.", "The magnetic order is undecided, since the lowest states are too close to rank with confidence. DFT often gives a metal weak moments, outside its 4f shells, that the real one lacks, so this one's may not be real."]}, "run_times": {"this_property": ["Our DFT code, r²SCAN single point with Bader charges (36 atoms, 256 k-points, spin-polarised): 2.9 min on 16 vCPUs (AMD EPYC)."]}}